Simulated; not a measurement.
{"material": "amorphous La₀.₉Ca₀.₁O₁.₄₅ on Si", "family": "amorphous insulators on silicon, germanium and other cubic channels", "design": {"channel": "Si", "host": "La", "guest": "Ca", "share": 0.1, "nitrogen": 0}, "what": "one periodic stack of amorphous La₀.₉Ca₀.₁O₁.₄₅ and Si(001), with two interfaces", "formula": "Ca4La36O74Si88", "method": "A stack is periodic, with two abrupt interfaces on Si(001), and has no native oxide, interlayer, hydrogen or fixed charge. The insulator has just enough extra anions to take the electrons of the faces' cut bonds. The insulator was melted and quenched between the faces by the learned potential PET-MAD, with every mass set to 25 u, under restraints that keep the channel whole, its back bonds free of anions, the anions apart and the film unpolarised. Then r²SCAN relaxed it for up to about eight steps at one k-point, with the channel's inner planes held, and lined up the two sides by the potentials at their atoms. The insulator's edges are medians over 6 cells of the glass alone, which PET-MAD quenched and r²SCAN relaxed. They are from PBE0 with 1/ε∞ of exact exchange, in one snapshot of PET-MAD's zero-point and 300 K vibrations. The channel's edges are HSE06's at r²SCAN's lattice, with the valence edge raised as spin–orbit coupling raises r²SCAN's. The code is our DFT code, but for the channel's lattice and spin–orbit shift and the glass's ε∞, which are VASP's.", "check_against_measurements": {"summary": "This method failed its check, against internal photoemission from one group on 12 channels and photoemission from seven groups on silicon. Between channels, a change in the insulator's conduction edge over the channel's valence edge was 0.68 eV off (root mean square), where 0.5 was allowed and predicting no change gives 0.70. A change of insulator was 0.69 eV off for electrons, against 0.64, and 0.87 for holes, against 0.92. Without silica, both were about twice as far off as predicting no change. Against internal photoemission, the conduction edges of insulators other than silica lay 0.5 eV too low on silicon, on average, and 0.5 eV too high on germanium. Barriers for holes were 0.7 eV too high on average, and Al₂O₃'s and HfO₂'s on silicon 0.9 to 2.3 eV too high. Nine of the alloy channels weren't compared, SiGe among them. The channel's gap, which the barrier for electrons subtracts, is unchecked, as are the density, the permittivity and the bonds.", "properties": {}}, "caveats": ["The potential feels no long-range field, and it sets where the ions near the interface end up, and so the interface's dipole. Melting eight pairs again in r²SCAN moved their mean barriers by up to 0.7 eV, and the standard errors leave that out.", "A stack has a gap if r²SCAN gives it over 0.3 eV at its one k-point. The others are averaged in, and the mean is unsound if they are the majority.", "By our own rule, a cell is partly crystallised if its cations' strongest Bragg peak is over half a perfect crystal's. Glassy ones have 0.15 to 0.4 of it, and some lie between.", "The hybrid's gaps of these glasses can miss those of real films by about 2 eV either way. Silica's is 9.9 eV against a measured 8.9 (Afanas'ev and Stesmans, 2000)."], "against_photoemission": "This very pair wasn't compared. In the check's AlLaO₃ on Si, the insulator's conduction edge over the channel's valence edge is within 0.1 eV of one group's measured value, and the barrier for holes is 0.36 eV above what follows from that group's gap of the insulator. In the check's LaLuO₃ on Si, the insulator's conduction edge over the channel's valence edge is 0.12 eV below one group's measured value, and the barrier for holes is 0.21 eV above what follows from that group's gap of the insulator. In the check's LaScO₃ on Si, the insulator's conduction edge over the channel's valence edge is 0.18 eV below one group's measured value, and the barrier for holes is within 0.1 eV of what follows from that group's gap of the insulator. This design may miss by another amount.", "this_stack": {"electron_barrier_ev": 1.72, "hole_barrier_ev": 1.923, "r2scan_gap_at_one_k_point_ev": 1.135}, "mean_of_all_stacks": {"electron_barrier_ev": 1.437, "hole_barrier_ev": 2.209, "percent_with_a_gap": 100.0}, "partly_crystallised": false, "strongest_bragg_peak_of_the_cations": 0.251, "mean_atom_of_the_channel_faces": {"bonds_to_insulator_anions": 2.0, "bonds_to_insulator_cations": 0.0, "bonds_along_the_face": 0.0, "share_with_under_four_bonds": 0.062}, "largest_force_left_ev_angstrom": 0.1, "quench_ps": 14.4, "structure_from_learned_potential": {"lattice_angstrom": [[10.88, 0.0, 0.0], [0.0, 10.88, 0.0], [0.0, 0.0, 31.808]], "sites_fractional": [["Si", 0.9727, 0.993, 0.433], ["Si", 0.2748, 0.2642, 0.4295], ["Si", 0.9895, 0.4795, 0.4281], ["Si", 0.2696, 0.7795, 0.4276], ["Si", 0.4933, 0.9875, 0.4249], ["Si", 0.7687, 0.2729, 0.4304], ["Si", 0.4779, 0.4842, 0.4282], ["Si", 0.7706, 0.7819, 0.4268], ["Si", 0.128, 0.3687, 0.3862], ["Si", 0.3811, 0.1296, 0.3852], ["Si", 0.1197, 0.8854, 0.3892], ["Si", 0.3723, 0.6289, 0.3856], ["Si", 0.6259, 0.3789, 0.3867], ["Si", 0.8729, 0.1298, 0.3868], ["Si", 0.6291, 0.8774, 0.382], ["Si", 0.8806, 0.6293, 0.3872], ["Si", 0.0009, 0.2485, 0.3427], ["Si", 0.249, 0.0034, 0.3438], ["Si", 0.004, 0.754, 0.3437], ["Si", 0.2487, 0.5001, 0.3429], ["Si", 0.5042, 0.2534, 0.3422], ["Si", 0.7526, 0.0055, 0.3416], ["Si", 0.5011, 0.7486, 0.3418], ["Si", 0.7515, 0.5053, 0.3434], ["Si", 0.125, 0.125, 0.2993], ["Si", 0.375, 0.375, 0.2993], ["Si", 0.125, 0.625, 0.2993], ["Si", 0.375, 0.875, 0.2993], ["Si", 0.625, 0.125, 0.2993], ["Si", 0.875, 0.375, 0.2993], ["Si", 0.625, 0.625, 0.2993], ["Si", 0.875, 0.875, 0.2993], ["Si", 0.0, 0.0, 0.2565], ["Si", 0.25, 0.25, 0.2565], ["Si", 0.0, 0.5, 0.2565], ["Si", 0.25, 0.75, 0.2565], ["Si", 0.5, 0.0, 0.2565], ["Si", 0.75, 0.25, 0.2565], ["Si", 0.5, 0.5, 0.2565], ["Si", 0.75, 0.75, 0.2565], ["Si", 0.125, 0.375, 0.2138], ["Si", 0.375, 0.125, 0.2138], ["Si", 0.125, 0.875, 0.2138], ["Si", 0.375, 0.625, 0.2138], ["Si", 0.625, 0.375, 0.2138], ["Si", 0.875, 0.125, 0.2138], ["Si", 0.625, 0.875, 0.2138], ["Si", 0.875, 0.625, 0.2138], ["Si", 0.0, 0.25, 0.171], ["Si", 0.25, 0.0, 0.171], ["Si", 0.0, 0.75, 0.171], ["Si", 0.25, 0.5, 0.171], ["Si", 0.5, 0.25, 0.171], ["Si", 0.75, 0.0, 0.171], ["Si", 0.5, 0.75, 0.171], ["Si", 0.75, 0.5, 0.171], ["Si", 0.125, 0.125, 0.1283], ["Si", 0.375, 0.375, 0.1283], ["Si", 0.125, 0.625, 0.1283], ["Si", 0.375, 0.875, 0.1283], ["Si", 0.625, 0.125, 0.1283], ["Si", 0.875, 0.375, 0.1283], ["Si", 0.625, 0.625, 0.1283], ["Si", 0.875, 0.875, 0.1283], ["Si", 0.9984, 0.9989, 0.0861], ["Si", 0.2544, 0.2445, 0.0832], ["Si", 0.0062, 0.4937, 0.0869], ["Si", 0.2491, 0.752, 0.0865], ["Si", 0.5032, 0.9969, 0.0846], ["Si", 0.745, 0.2549, 0.0859], ["Si", 0.5011, 0.5003, 0.0841], ["Si", 0.7509, 0.7491, 0.0842], ["Si", 0.1304, 0.3727, 0.0417], ["Si", 0.3847, 0.121, 0.0393], ["Si", 0.1112, 0.8623, 0.0436], ["Si", 0.3786, 0.6353, 0.0438], ["Si", 0.6238, 0.3757, 0.0388], ["Si", 0.8721, 0.1277, 0.046], ["Si", 0.6258, 0.8725, 0.0398], ["Si", 0.8776, 0.6133, 0.0456], ["Si", 0.981, 0.263, 0.0032], ["Si", 0.3052, 0.9975, 0.9845], ["Si", 0.0131, 0.7117, 0.0015], ["Si", 0.2406, 0.5223, 0.0028], ["Si", 0.5211, 0.2276, 0.9958], ["Si", 0.7364, 0.0249, 0.0013], ["Si", 0.4903, 0.7592, 0.9956], ["Si", 0.7813, 0.4776, 0.0007], ["O", 0.8975, 0.5846, 0.6219], ["O", 0.1292, 0.6189, 0.9868], ["O", 0.7187, 0.238, 0.4764], ["O", 0.1358, 0.9993, 0.5808], ["O", 0.5064, 0.0068, 0.663], ["La", 0.5297, 0.5085, 0.5632], ["O", 0.962, 0.3464, 0.887], ["La", 0.3339, 0.6645, 0.6679], ["O", 0.6395, 0.0847, 0.8838], ["O", 0.6284, 0.8293, 0.7663], ["O", 0.6823, 0.3891, 0.6093], ["O", 0.3698, 0.3822, 0.4417], ["O", 0.904, 0.1859, 0.5607], ["La", 0.7851, 0.2303, 0.7305], ["O", 0.8472, 0.9299, 0.5717], ["O", 0.1243, 0.9904, 0.8094], ["La", 0.1282, 0.5622, 0.805], ["La", 0.4925, 0.7676, 0.4941], ["La", 0.1409, 0.2873, 0.7124], ["O", 0.5262, 0.5368, 0.4736], ["O", 0.801, 0.9881, 0.9569], ["O", 0.4163, 0.8405, 0.8809], ["O", 0.5003, 0.6136, 0.708], ["La", 0.005, 0.6608, 0.6827], ["O", 0.3901, 0.9298, 0.5365], ["La", 0.2397, 0.484, 0.5036], ["O", 0.0741, 0.3786, 0.7797], ["La", 0.2858, 0.6916, 0.913], ["La", 0.0305, 0.9701, 0.941], ["O", 0.3045, 0.4831, 0.9586], ["La", 0.6917, 0.0083, 0.8108], ["O", 0.7693, 0.5315, 0.542], ["O", 0.2395, 0.215, 0.4762], ["O", 0.1719, 0.8085, 0.685], ["O", 0.3363, 0.8204, 0.615], ["O", 0.7047, 0.73, 0.4688], ["La", 0.5873, 0.208, 0.6364], ["La", 0.2273, 0.8166, 0.5545], ["O", 0.9973, 0.0543, 0.4788], ["O", 0.3933, 0.8745, 0.9767], ["O", 0.4558, 0.5862, 0.886], ["La", 0.6625, 0.5422, 0.6685], ["O", 0.3778, 0.1839, 0.6091], ["Ca", 0.2749, 0.9939, 0.8618], ["La", 0.9406, 0.0432, 0.6264], ["O", 0.6435, 0.0846, 0.7436], ["O", 0.6875, 0.8246, 0.8572], ["O", 0.8794, 0.3666, 0.9853], ["O", 0.1402, 0.8469, 0.8925], ["La", 0.2604, 0.3659, 0.6122], ["O", 0.1429, 0.5405, 0.8873], ["O", 0.7709, 0.1194, 0.6643], ["La", 0.79, 0.7293, 0.5806], ["La", 0.6841, 0.9111, 0.6955], ["La", 0.7978, 0.6938, 0.7767], ["O", 0.9106, 0.8856, 0.6793], ["O", 0.6374, 0.5639, 0.7999], ["La", 0.4771, 0.2216, 0.8652], ["O", 0.3359, 0.6003, 0.7952], ["O", 0.1185, 0.3748, 0.5551], ["O", 0.872, 0.385, 0.4404], ["Ca", 0.7155, 0.3924, 0.8264], ["O", 0.2505, 0.7317, 0.4753], ["O", 0.6079, 0.0942, 0.5662], ["O", 0.7479, 0.5432, 0.9564], ["O", 0.4659, 0.2761, 0.9517], ["O", 0.3389, 0.6235, 0.5437], ["O", 0.5507, 0.015, 0.4712], ["O", 0.2423, 0.2206, 0.8641], ["O", 0.4316, 0.5011, 0.6262], ["La", 0.1695, 0.3275, 0.9153], ["O", 0.3367, 0.3075, 0.7366], ["La", 0.8074, 0.2017, 0.9098], ["O", 0.0263, 0.1951, 0.9603], ["O", 0.9911, 0.1528, 0.7404], ["La", 0.4407, 0.1441, 0.5284], ["La", 0.4273, 0.1234, 0.752], ["O", 0.3823, 0.8835, 0.4342], ["La", 0.9844, 0.8578, 0.84], ["O", 0.1742, 0.9436, 0.0042], ["Ca", 0.7412, 0.5272, 0.4755], ["La", 0.8819, 0.4055, 0.5817], ["La", 0.9336, 0.5593, 0.9055], ["La", 0.278, 0.0208, 0.6461], ["O", 0.6327, 0.1274, 0.984], ["O", 0.6578, 0.3526, 0.8916], ["O", 0.963, 0.7579, 0.9563], ["La", 0.0245, 0.1931, 0.8164], ["O", 0.8657, 0.8887, 0.4446], ["O", 0.5393, 0.2984, 0.804], ["O", 0.0437, 0.5255, 0.472], ["O", 0.2415, 0.0732, 0.7156], ["O", 0.4441, 0.0542, 0.8201], ["La", 0.0662, 0.9374, 0.7364], ["Ca", 0.5262, 0.8899, 0.5984], ["La", 0.6012, 0.8968, 0.9135], ["O", 0.8124, 0.215, 0.808], ["O", 0.1144, 0.205, 0.6424], ["La", 0.5419, 0.4834, 0.9365], ["O", 0.8708, 0.9188, 0.7844], ["O", 0.6227, 0.3476, 0.7018], ["La", 0.7738, 0.0602, 0.5195], ["O", 0.1732, 0.5074, 0.6711], ["O", 0.9195, 0.6313, 0.8418], ["O", 0.2639, 0.0543, 0.94], ["O", 0.0322, 0.7162, 0.7644], ["O", 0.943, 0.0494, 0.8791], ["La", 0.5003, 0.7207, 0.8214], ["O", 0.3909, 0.3567, 0.5432], ["La", 0.47, 0.4592, 0.7576], ["O", 0.6629, 0.7642, 0.6393], ["O", 0.8225, 0.5887, 0.7148], ["O", 0.5891, 0.734, 0.5538], ["La", 0.0977, 0.1626, 0.5339]]}, "structure_after_r2scan": {"lattice_angstrom": [[10.88, 0.0, 0.0], [0.0, 10.88, 0.0], [0.0, 0.0, 31.808]], "sites_fractional": [["Si", 0.9707, 0.992, 0.4314], ["Si", 0.2714, 0.2652, 0.4287], ["Si", 0.9864, 0.4809, 0.4267], ["Si", 0.2685, 0.7772, 0.4262], ["Si", 0.4926, 0.9851, 0.425], ["Si", 0.7676, 0.2723, 0.4287], ["Si", 0.4758, 0.4841, 0.4273], ["Si", 0.7676, 0.781, 0.4254], ["Si", 0.1261, 0.3695, 0.3854], ["Si", 0.3805, 0.129, 0.3857], ["Si", 0.1188, 0.8846, 0.3887], ["Si", 0.3715, 0.6287, 0.3844], ["Si", 0.6237, 0.3782, 0.3859], ["Si", 0.8725, 0.1297, 0.3856], ["Si", 0.6273, 0.8781, 0.3811], ["Si", 0.8787, 0.6295, 0.386], ["Si", 0.0004, 0.2486, 0.342], ["Si", 0.2494, 0.0027, 0.3437], ["Si", 0.0034, 0.7539, 0.343], ["Si", 0.2484, 0.4993, 0.3423], ["Si", 0.5026, 0.2522, 0.342], ["Si", 0.7525, 0.005, 0.3409], ["Si", 0.5006, 0.7484, 0.3412], ["Si", 0.7504, 0.5042, 0.3429], ["Si", 0.125, 0.125, 0.2993], ["Si", 0.375, 0.375, 0.2993], ["Si", 0.125, 0.625, 0.2993], ["Si", 0.375, 0.875, 0.2993], ["Si", 0.625, 0.125, 0.2993], ["Si", 0.875, 0.375, 0.2993], ["Si", 0.625, 0.625, 0.2993], ["Si", 0.875, 0.875, 0.2993], ["Si", 0.0, 0.0, 0.2565], ["Si", 0.25, 0.25, 0.2565], ["Si", 0.0, 0.5, 0.2565], ["Si", 0.25, 0.75, 0.2565], ["Si", 0.5, 0.0, 0.2565], ["Si", 0.75, 0.25, 0.2565], ["Si", 0.5, 0.5, 0.2565], ["Si", 0.75, 0.75, 0.2565], ["Si", 0.125, 0.375, 0.2138], ["Si", 0.375, 0.125, 0.2138], ["Si", 0.125, 0.875, 0.2138], ["Si", 0.375, 0.625, 0.2138], ["Si", 0.625, 0.375, 0.2138], ["Si", 0.875, 0.125, 0.2138], ["Si", 0.625, 0.875, 0.2138], ["Si", 0.875, 0.625, 0.2138], ["Si", 0.0, 0.25, 0.171], ["Si", 0.25, 0.0, 0.171], ["Si", 0.0, 0.75, 0.171], ["Si", 0.25, 0.5, 0.171], ["Si", 0.5, 0.25, 0.171], ["Si", 0.75, 0.0, 0.171], ["Si", 0.5, 0.75, 0.171], ["Si", 0.75, 0.5, 0.171], ["Si", 0.125, 0.125, 0.1283], ["Si", 0.375, 0.375, 0.1283], ["Si", 0.125, 0.625, 0.1283], ["Si", 0.375, 0.875, 0.1283], ["Si", 0.625, 0.125, 0.1283], ["Si", 0.875, 0.375, 0.1283], ["Si", 0.625, 0.625, 0.1283], ["Si", 0.875, 0.875, 0.1283], ["Si", 0.9995, 0.9983, 0.0861], ["Si", 0.2545, 0.2433, 0.0833], ["Si", 0.0059, 0.4932, 0.0868], ["Si", 0.2491, 0.7515, 0.0865], ["Si", 0.5037, 0.9957, 0.0846], ["Si", 0.7455, 0.2534, 0.086], ["Si", 0.5012, 0.4999, 0.0842], ["Si", 0.7512, 0.7478, 0.0842], ["Si", 0.1281, 0.3696, 0.0417], ["Si", 0.3815, 0.1163, 0.0394], ["Si", 0.1091, 0.8591, 0.0437], ["Si", 0.3768, 0.6324, 0.0441], ["Si", 0.6212, 0.372, 0.0392], ["Si", 0.8704, 0.124, 0.0461], ["Si", 0.6245, 0.8692, 0.0401], ["Si", 0.8749, 0.6098, 0.0453], ["Si", 0.9779, 0.2593, 0.0031], ["Si", 0.303, 0.9916, 0.9842], ["Si", 0.0114, 0.708, 0.0014], ["Si", 0.2387, 0.5189, 0.003], ["Si", 0.5185, 0.2231, 0.9962], ["Si", 0.734, 0.0213, 0.001], ["Si", 0.4893, 0.7545, 0.9959], ["Si", 0.7777, 0.4729, 0.0007], ["O", 0.8841, 0.5737, 0.623], ["O", 0.1301, 0.6185, 0.9871], ["O", 0.7191, 0.2329, 0.4743], ["O", 0.124, 0.9853, 0.5799], ["O", 0.4912, 0.0038, 0.665], ["La", 0.5231, 0.5016, 0.5626], ["O", 0.9595, 0.3361, 0.8864], ["La", 0.3276, 0.6526, 0.6661], ["O", 0.6316, 0.0737, 0.883], ["O", 0.6193, 0.8201, 0.7654], ["O", 0.6735, 0.3798, 0.6076], ["O", 0.3659, 0.3839, 0.4398], ["O", 0.899, 0.1777, 0.56], ["La", 0.7785, 0.2203, 0.7299], ["O", 0.8396, 0.92, 0.5696], ["O", 0.1171, 0.9781, 0.8087], ["La", 0.1214, 0.5511, 0.8049], ["La", 0.4877, 0.7645, 0.4939], ["La", 0.1381, 0.2723, 0.7113], ["O", 0.5258, 0.5353, 0.4724], ["O", 0.799, 0.9842, 0.9568], ["O", 0.41, 0.8317, 0.8795], ["O", 0.4941, 0.6035, 0.7064], ["La", 0.998, 0.6483, 0.6832], ["O", 0.383, 0.9213, 0.5356], ["La", 0.2323, 0.4759, 0.5035], ["O", 0.0829, 0.3641, 0.7791], ["La", 0.2779, 0.6847, 0.9128], ["La", 0.0273, 0.9648, 0.9404], ["O", 0.3014, 0.4783, 0.9588], ["La", 0.6834, 0.9986, 0.8099], ["O", 0.7652, 0.5278, 0.5407], ["O", 0.2327, 0.2193, 0.4753], ["O", 0.1621, 0.7958, 0.6839], ["O", 0.33, 0.8112, 0.6144], ["O", 0.7019, 0.7295, 0.4673], ["La", 0.5775, 0.2016, 0.6364], ["La", 0.2208, 0.8062, 0.5532], ["O", 0.9958, 0.0509, 0.4772], ["O", 0.3929, 0.8701, 0.9768], ["O", 0.447, 0.5787, 0.8854], ["La", 0.6593, 0.5327, 0.6675], ["O", 0.3646, 0.1654, 0.6022], ["Ca", 0.2693, 0.9841, 0.8598], ["La", 0.9306, 0.0327, 0.6252], ["O", 0.6384, 0.0742, 0.7425], ["O", 0.6832, 0.8126, 0.8559], ["O", 0.8768, 0.3631, 0.9851], ["O", 0.1342, 0.8411, 0.8917], ["La", 0.2524, 0.3554, 0.6117], ["O", 0.1381, 0.5344, 0.8863], ["O", 0.7602, 0.112, 0.6622], ["La", 0.7815, 0.7218, 0.5814], ["La", 0.6767, 0.9012, 0.6949], ["La", 0.7891, 0.6831, 0.7766], ["O", 0.899, 0.8732, 0.6778], ["O", 0.6251, 0.5546, 0.798], ["La", 0.4696, 0.2101, 0.8627], ["O", 0.3272, 0.589, 0.7927], ["O", 0.1085, 0.3693, 0.5548], ["O", 0.8702, 0.3845, 0.4383], ["Ca", 0.7051, 0.3852, 0.825], ["O", 0.2492, 0.7272, 0.4735], ["O", 0.6032, 0.0878, 0.5661], ["O", 0.7423, 0.537, 0.9563], ["O", 0.4629, 0.2705, 0.9521], ["O", 0.3315, 0.6153, 0.5431], ["O", 0.551, 0.0069, 0.4714], ["O", 0.2371, 0.2106, 0.8638], ["O", 0.4232, 0.4865, 0.6255], ["La", 0.1667, 0.3183, 0.9151], ["O", 0.3437, 0.2901, 0.7246], ["La", 0.8002, 0.1922, 0.9084], ["O", 0.024, 0.1904, 0.9606], ["O", 0.983, 0.1442, 0.7394], ["La", 0.4322, 0.138, 0.5302], ["La", 0.4222, 0.1064, 0.7475], ["O", 0.3805, 0.8818, 0.4327], ["La", 0.9761, 0.8485, 0.84], ["O", 0.1722, 0.9347, 0.003], ["Ca", 0.7409, 0.5279, 0.4748], ["La", 0.8748, 0.3967, 0.5803], ["La", 0.9283, 0.546, 0.9045], ["La", 0.2674, 0.0072, 0.6449], ["O", 0.6327, 0.1264, 0.9843], ["O", 0.6522, 0.3447, 0.8902], ["O", 0.9604, 0.7525, 0.9562], ["La", 0.0179, 0.1832, 0.8157], ["O", 0.8632, 0.8881, 0.442], ["O", 0.5309, 0.2893, 0.8018], ["O", 0.0372, 0.5282, 0.4709], ["O", 0.2301, 0.059, 0.7153], ["O", 0.4379, 0.0431, 0.8175], ["La", 0.0578, 0.9257, 0.7363], ["Ca", 0.5174, 0.8839, 0.5979], ["La", 0.5965, 0.8831, 0.9122], ["O", 0.8053, 0.2078, 0.8089], ["O", 0.1084, 0.1934, 0.641], ["La", 0.5372, 0.476, 0.9348], ["O", 0.8645, 0.9099, 0.7838], ["O", 0.6219, 0.3399, 0.7005], ["La", 0.7658, 0.0537, 0.5186], ["O", 0.1646, 0.4965, 0.6686], ["O", 0.9085, 0.6168, 0.841], ["O", 0.2621, 0.0487, 0.94], ["O", 0.0241, 0.7047, 0.7637], ["O", 0.9374, 0.0405, 0.8787], ["La", 0.4902, 0.7107, 0.8193], ["O", 0.3845, 0.353, 0.5416], ["La", 0.461, 0.446, 0.7545], ["O", 0.6498, 0.7574, 0.6386], ["O", 0.8156, 0.5757, 0.7155], ["O", 0.5824, 0.7291, 0.5533], ["La", 0.0929, 0.1536, 0.5346]]}, "definitions": "The barrier for holes is the channel's valence edge less the insulator's, and that for electrons is the insulator's conduction edge less the channel's. By our own rule, the glass's valence edge passes over one filled level for every 20 anions, which in oxides usually puts it 0.2 to 0.7 eV under the highest, and with nitrogen can put it further. Its conduction edge passes over up to as many empty levels that are spread over fewer than ten atoms.", "run_times": ["r²SCAN and HSE06 on the channel's crystal in our DFT code (8 atoms): 26 s on 16 vCPUs (Intel Xeon).", "melt, quench and vibrations of the glass with PET-MAD, 6 runs (93 atoms): 1,670 to 1,795 s each on 4 vCPUs (AMD EPYC).", "r²SCAN relaxation of the glass in our DFT code, 6 runs (93 atoms): 299 to 1,258 s each on 16 vCPUs (AMD EPYC, Intel Xeon).", "levels of the glass in our DFT code, once with HSE06 and twice with dielectric-dependent PBE0, 6 runs (93 atoms): 325 to 815 s each on 16 vCPUs (AMD EPYC, Intel Xeon).", "melt and quench of the insulator on the channel with PET-MAD, 10 runs (202 atoms): 505 to 1,480 s each on 16 vCPUs (AMD EPYC, Intel Xeon).", "r²SCAN relaxation of the stack in our DFT code, 10 runs (202 atoms): 169 to 538 s each on 16 vCPUs (AMD EPYC, Intel Xeon)."]}